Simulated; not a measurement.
{"formula": "MnS", "space_group": "P6_3mc", "property": "a calculation that gave no result", "of": {"calculation": "magnetocrystalline anisotropy", "settings": {"functional": "r2SCAN", "self-consistent": false}}, "method": {"name": "magnetocrystalline anisotropy, for the crystal as relaxed in r²SCAN", "program": "dft"}, "notes": ["The remaining notes are on the crystal's structure and ground state.", "r²SCAN can choose the wrong magnetic order, or give one to a crystal that really has none."], "caution": "The crystal's structure or ground state is in some doubt; see the notes after the results.", "structure": {"cell": {"a": 3.92, "c": 6.426}, "sites": [["Mn", "2b", "1/3", "2/3", 0], ["S", "2b", "1/3", "2/3", 0.3744]], "relaxed_in": "r²SCAN", "starting_structure": "a calculated one from the Materials Project"}, "ground_state": {"method": "r²SCAN", "program": "dft", "energy_above_hull_meV_per_atom": 0, "magnetic_order": "antiferromagnetic"}, "notes_on_the_results": {"notes": ["The anisotropy is not settled, since spin–orbit coupling cants the spins or mixes the levels too strongly for second variation to hold. Second variation gives K = 1.87 MJ/m³, which isn't given as a value. Spin–orbit coupling is added to the collinear state by second variation. In r²SCAN the spin moments within atomic spheres are Mn ±4.14 μB. Without spin–orbit coupling, and on a rough k-mesh, the gap is about 2.5 eV. The finest k-mesh has 288 points, with 187 empty bands and a smearing of 0.05 eV.", "The remaining notes are on the crystal's structure and ground state.", "In its magnetic order, a distortion strains the crystal by up to 0.3%, which is averaged out in the structure that is given.", "Without a U, the gap in r²SCAN of a compound with moments on an open d shell can be several times too narrow."]}, "run_times": {"this_calculation": ["r²SCAN single point with force-theorem magnetic anisotropy (16 atoms, 36 k-points, spin-polarised): 2.7 min on 4 vCPUs (AMD EPYC).", "r²SCAN single point with force-theorem magnetic anisotropy (16 atoms, 36 k-points, 288-point k-mesh for the non-self-consistent bands, spin-polarised): 3.5 min on 16 vCPUs (AMD EPYC).", "pymatgen, Ewald sums of magnetic dipoles: 1 s on 4 vCPUs (AMD EPYC).", "Together these used 67 vCPU-minutes."]}}